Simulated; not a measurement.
{"formula": "Rh3PdIn4", "space_group": "R-3m", "property": "electric field gradients and quadrupole couplings", "method": {"name": "r²SCAN", "program": "our DFT code", "known_error": "In our tests on 74 crystals, 83 quadrupole couplings of various elements lay typically 10% from the measured ones, and within 25% four times in five, though small ones can be far off."}, "notes": ["The gradients are for atoms at rest. Vzz is the tensor's principal value of largest size. A coupling is the size of eQVzz/h, for the isotope's tabulated quadrupole moment Q (Stone, IAEA, INDC(NDS)-0833, 2021). A site's number counts its element's sites in the structure's order.", "Spin–orbit coupling is left out, which can move the gradients at and beside In. In our tests it moved some heavy elements' by next to nothing, and Bi's in Bi₂Se₃ by over half.", "The gradient at Pd is what is left of large parts that cancel. In our repeats of gradients over 0.3 × 10²¹ V/m² that passed our other checks, our DFT code's and VASP's sizes differed by over a quarter at 3 of 36 sites of Pd and 12 of 55 of Pt."], "caution": "Some of these results are doubtful; see the notes after them.", "structure": {"cell": {"a": 4.552, "c": 22.332}, "sites": [["Rh", "3a", 0, 0, 0], ["Rh", "6c", 0, 0, 0.25], ["Pd", "3b", 0, 0, 0.5], ["In", "6c", 0, 0, 0.1239], ["In", "6c", 0, 0, 0.374]], "relaxed_in": "r²SCAN", "starting_structure": "a calculated one from the Alexandria database"}, "values": {"sites": {"Rh1": {"Vzz_1e21_V_per_m2": -0.86, "asymmetry": 0.0}, "Rh2": {"Vzz_1e21_V_per_m2": -0.16, "asymmetry": 0.0}, "Pd": {"Vzz_1e21_V_per_m2": 0.27, "asymmetry": 0.0, "isotope": "105Pd", "quadrupole_coupling_size_MHz": 4.32, "highest_NQR_line_MHz": 1.3}, "In1": {"Vzz_1e21_V_per_m2": -2.39, "asymmetry": 0.0, "Vzz_axis": "along c (towards a neighbouring Rh)", "isotope": "115In", "quadrupole_coupling_size_MHz": 44.6, "highest_NQR_line_MHz": 7.43}, "In2": {"Vzz_1e21_V_per_m2": 2.3, "asymmetry": 0.0, "Vzz_axis": "along c (along its bonds to Pd and Rh)", "isotope": "115In", "quadrupole_coupling_size_MHz": 43.0, "highest_NQR_line_MHz": 7.17}}}, "ground_state": {"method": "r²SCAN", "program": "our DFT code", "energy_above_hull_meV_per_atom": 24, "magnetic_order": "none"}, "notes_on_the_results": {"notes": ["By Löwdin's projections, In1's p orbital along the axis of Vzz holds 0.72 electrons, and the two across it 0.70 each on average; In2's p orbital along the axis of Vzz holds 0.69 electrons, and the two across it 0.70 each on average. These counts move charge from anions to cations, so they compare only between sites with like neighbours, and to about 0.03 electron. In our tests an imbalance of under 0.2 electron followed the gradient poorly.", "At Rh1, Rh2 and Pd, a coarser mesh of k-points may change the gradient by up to a quarter, or by 0.04 × 10²¹ V/m² where it is small."]}, "run_times": {"this_property": ["Our DFT code, r²SCAN single point with electric field gradients (8 atoms, 2,916 k-points): 22 s on 16 vCPUs (AMD EPYC).", "Our DFT code, r²SCAN single point with electric field gradients (8 atoms, 1,372 k-points): 22 s on 4 vCPUs (AMD EPYC).", "Our DFT code, r²SCAN single point (8 atoms, 864 k-points): 26 s on 4 vCPUs (AMD EPYC).", "Together these used 9.1 vCPU-minutes."]}}